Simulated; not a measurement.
{"formula": "Au8Zn2Sn", "space_group": "C2/m", "property": "plasma frequency and Fermi velocity", "method": {"name": "r²SCAN", "program": "The DFT code and BoltzTraP2 26.3.1", "known_error": "In our tests on 28 metals, its plasma frequencies missed the measured ones by 13% in the median and were mostly too high, most of all in the magnets Fe and FeSn, at 1.7 and 2.6 times the measured."}, "notes": ["BoltzTraP2 interpolated the bands from 2282 irreducible k-points. The sums over the Fermi surface are at 300 K, without spin–orbit coupling. The plasma frequency is Drude's, unscreened. All electrons are taken to have one mean free path λ, which isn't calculated. Correlations that make electrons heavier are left out."], "values": {"plasma_frequency_eV": 6.21, "rms_fermi_velocity_1e5_m_per_s": 9.38, "resistivity_times_mean_free_path_1e-16_ohm_m2": 12.5, "lowest_plasma_frequency_eV": 5.91, "highest_plasma_frequency_eV": 6.68, "resistivity_times_mean_free_path_along_best_axis_1e-16_ohm_m2": 11.3, "resistivity_times_mean_free_path_along_worst_axis_1e-16_ohm_m2": 13.3}, "structure": {"cell": {"a": 15.45, "b": 5.686, "c": 4.545, "beta": 92.57}, "sites": [["Au", "4i", 0.1899, 0, 0.2476], ["Au", "4i", 0.449, 0, 0.7461], ["Au", "8j", 0.1341, 0.2579, 0.7349], ["Zn", "4i", 0.2832, 0, 0.7605], ["Sn", "2a", 0, 0, 0]], "relaxed_in": "r²SCAN", "starting_structure": "a calculated one from the Alexandria database"}, "ground_state": {"method": "r²SCAN", "program": "dft", "energy_above_hull_meV_per_atom": 57, "magnetic_order": "none"}, "notes_on_the_results": {"notes": ["The plasma frequency is 6.68 eV at 10° from c, 6.01 at 10° from the normal to the bc plane and 5.91 along b, with a root mean square of 6.21. On their own k-mesh, these sums have 0.30 states per eV and atom at the Fermi level.", "The resistivity times λ is 11.3 × 10⁻¹⁶ Ω m² at 6° from c, 13.1 along b and 13.3 at 6° from the normal to the bc plane, with a harmonic mean of 12.5.", "The remaining notes are on the crystal's structure and ground state.", "Another structure of this formula, one from Alexandria in space group C2/m too but with its atoms arranged differently, lies 23 meV per atom below the crystal."]}, "run_times": {"this_property": ["r²SCAN single point with band energies, 9 runs (11 atoms, 224 k-points): from 12 s (bands at 110 k-points) to 41 s (bands at 757 k-points) on 16 vCPUs (Intel Xeon), summing to 4.2 min.", "BoltzTraP2, band interpolation and Boltzmann transport, 4 runs (11 atoms, 5 bands): from 7 s (110 irreducible k-points) to 26 s (2,282 irreducible k-points) on 4 vCPUs (AMD EPYC), summing to 49 s.", "Together these used 71 vCPU-minutes."]}}